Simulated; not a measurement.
{"formula": "Cs2KCu2Cl6", "space_group": "C2/m", "property": "electric field gradients and quadrupole couplings", "method": {"name": "r²SCAN+U+rVV10 (U = 3 eV on Cu)", "program": "dft", "known_error": "In our tests on 74 crystals, none a known magnet or with a U, 83 quadrupole couplings lay typically 10% from the measured ones, but small ones can be far off, and in four salts with nearly degenerate d orbitals Fe's Mössbauer splittings were mostly 1.6 to 3 times too large."}, "notes": ["The gradients are for atoms at rest. Vzz is the tensor's principal value of largest size. A coupling is the size of eQVzz/h, for the isotope's tabulated quadrupole moment Q (Stone, IAEA, INDC(NDS)-0833, 2021). A site's number counts its element's sites in the structure's order.", "The gradients are those of the magnetic state, whose order, uneven filling of the orbitals or slight distortion can give a site a gradient or an asymmetry that the structure's symmetry forbids. Where it makes a site's atoms differ, the largest is given. An NQR line leaves out the hyperfine field of that order, which would split it.", "The remaining notes are on the crystal's structure and ground state.", "r²SCAN+U+rVV10 can choose the wrong magnetic order, or give one to a crystal that really has none."], "caution": "The crystal's structure or ground state is in some doubt; see the notes after the results.", "structure": {"cell": {"a": 13.094, "b": 7.21, "c": 8.141, "beta": 117.12}, "sites": [["Cs", "4i", 0.2197, 0, 0.7121], ["K", "2a", 0, 0, 0], ["Cu", "4i", 0.4469, 0, 0.2977], ["Cl", "4i", 0.2596, 0, 0.1755], ["Cl", "8j", 0.0524, 0.2547, 0.3233]], "relaxed_in": "r²SCAN+U+rVV10 (U = 3 eV on Cu)", "starting_structure": "a calculated one from the Alexandria database"}, "values": {"sites": {"Cs": {"Vzz_1e21_V_per_m2": 1.64, "asymmetry": 0.6, "isotope": "133Cs", "quadrupole_coupling_size_MHz": 0.136, "highest_NQR_line_MHz": 0.028}, "K": {"Vzz_1e21_V_per_m2": -1.7, "asymmetry": 0.25, "isotope": "39K", "quadrupole_coupling_size_MHz": 2.48, "highest_NQR_line_MHz": 1.26}, "Cu": {"Vzz_1e21_V_per_m2": -3.39, "asymmetry": 0.41, "Vzz_axis": "at 16° to its shortest bond (to Cl)", "isotope": "63Cu", "quadrupole_coupling_size_MHz": 18.0, "highest_NQR_line_MHz": 9.26}, "Cl1": {"Vzz_1e21_V_per_m2": 7.66, "asymmetry": 0.47, "isotope": "35Cl", "quadrupole_coupling_size_MHz": 15.1, "highest_NQR_line_MHz": 7.84}, "Cl2": {"Vzz_1e21_V_per_m2": 11.0, "asymmetry": 0.08, "isotope": "35Cl", "quadrupole_coupling_size_MHz": 21.8, "highest_NQR_line_MHz": 10.9}}}, "ground_state": {"method": "r²SCAN+U+rVV10", "program": "dft", "energy_above_hull_meV_per_atom": 64, "magnetic_order": "ferromagnetic", "kind_of_order_is_decided_in_this_method": false}, "notes_on_the_results": {"notes": ["By Löwdin's projections, Cu's d orbitals hold 9.64 electrons, and dxy + dx²−y² − (dxz + dyz)/2 − dz² is +0.05, with z along the axis of Vzz. These counts move charge from anions to cations, so they compare only between sites with like neighbours, and to about 0.03 electron. A positive imbalance makes Vzz more positive, but uneven p orbitals, which aren't counted, often outweigh it.", "At Cs, K, Cl1 and Cl2, a coarser mesh of k-points may change the gradient by up to a quarter, or by 0.04 × 10²¹ V/m² where it is small.", "The remaining notes are on the crystal's structure and ground state.", "The magnetic order is undecided, since the lowest states are too close to rank with confidence.", "The electrons with a U may settle in several states, and this is the lowest that a search found in this cell.", "The ground state's Fermi level lies about 0.2 eV above a gap of about 0.7 eV, with 1 electron between them for every 11 atoms, and about 0.2 eV below a gap of about 3.5 eV, with 1 hole between them for every 11 atoms.", "The crystal comes out as a metal with its U, which suits insulators: a U favours moments, and an order of charges or orbitals that would open a gap can be missed."]}, "run_times": {"this_property": ["r²SCAN+U+rVV10 single point with electric field gradients, 2 runs (11 atoms, spin-polarised): 40 s (288 k-points) and 1.9 min (560 k-points) on 16 vCPUs.", "r²SCAN+U+rVV10 single point (11 atoms, 384 k-points, spin-polarised): 62 s on 16 vCPUs (AMD EPYC).", "Together these used 58 vCPU-minutes."]}}